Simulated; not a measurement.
{"formula": "CsBiF6", "space_group": "R-3", "property": "phonon spectrum", "method": {"name": "harmonic phonons by finite displacements in r²SCAN", "program": "The DFT code for the forces and phonopy 4.13 for the interpolation, with our own scripts for the force constants and sums", "known_error": "In our tests of r²SCAN on insulators without moments, the highest optical frequency at Γ, without any longitudinal shift, was typically 1.3% from the measured one (91 crystals) and the entropy at 298 K 1.2% (62), with nine in ten within about 6 and 4%, but one soft polar mode was 30% too low."}, "notes": ["The force constants are from frozen waves at 6 distinct wavevectors, on a superlattice that is at least 14 Å across.", "The LO–TO splitting is from Born charges and ε∞ found by perturbation theory with r²SCAN.", "The optical frequencies at Γ are without the shift of the longitudinal modes.", "The sums over the modes are given whether or not the crystal survives to each temperature, and leave out anharmonicity and thermal expansion.", "An instability between the calculated wavevectors could be missed, as could a weak one to a uniform strain.", "The Debye temperature is that of a Debye spectrum with the same mean frequency, and can lie far from the usual one, which rests on the sound waves.", "The dispersion's lines are in the reciprocal axes of the conventional cell, and run from Γ up to the wave that doubles the primitive cell. A point with * is interpolated, which is least sure for the lowest branches, and can make a real mode imaginary. At ζ = 0 the longitudinal modes have their shift for that direction.", "Wavevectors q are in the reciprocal axes of the conventional cell.", "The vibrations are calculated without spin–orbit coupling, which can shift them with such heavy atoms.", "The remaining notes are on the crystal's structure and ground state.", "The gap of a halide in r²SCAN is typically 25 to 35% too narrow, by our tests."], "structure": {"cell": {"a": 7.975, "c": 8.173}, "sites": [["Cs", "3a", 0, 0, 0], ["Bi", "3b", 0, 0, 0.5], ["F", "18f", 0.0503, 0.2229, 0.6456]], "relaxed_in": "r²SCAN", "starting_structure": "a measured one from the Crystallography Open Database"}, "values": {"has_imaginary_modes": false, "highest_frequency_cm-1": 578, "optical_frequencies_at_gamma_cm-1": [65, 65, 66, 78, 78, 81, 136, 148, 148, 192, 192, 210, 215, 228, 228, 510, 510, 543, 543, 546, 551], "highest_longitudinal_frequency_at_gamma_cm-1": 578, "frequencies_at_zone_boundary_cm-1": {"q = (0, 1/2, 1)": [19, 32, 42, 56, 56, 68, 71, 71, 76, 134, 141, 152, 199, 206, 223, 226, 227, 228, 508, 523, 540, 552, 555, 557], "q = (1/2, 0, 1/2)": [39, 40, 41, 48, 52, 62, 66, 81, 86, 134, 145, 155, 193, 206, 215, 219, 230, 237, 506, 512, 542, 546, 551, 576], "q = (0, 0, 3/2)": [42, 42, 43, 53, 53, 58, 70, 70, 75, 139, 144, 144, 209, 209, 223, 223, 225, 228, 517, 517, 548, 548, 552, 554]}, "dispersion_cm-1": {"(ζ, 0, 0)": {"ζ = 0": [0, 0, 0, 65, 66, 78, 78, 79, 81, 136, 149, 149, 192, 210, 215, 225, 228, 228, 510, 510, 543, 546, 551, 575], "ζ = 3/8*": [11, 26, 40, 56, 59, 67, 73, 79, 82, 136, 146, 150, 194, 211, 217, 225, 228, 229, 508, 512, 543, 550, 552, 571], "ζ = 3/4*": [21, 37, 38, 49, 61, 65, 67, 75, 78, 137, 144, 148, 199, 207, 220, 224, 228, 231, 510, 514, 544, 551, 554, 561], "ζ = 9/8*": [23, 29, 35, 55, 61, 67, 69, 72, 76, 138, 144, 148, 201, 205, 219, 226, 227, 231, 510, 514, 546, 552, 552, 560], "ζ = 3/2": [19, 32, 42, 56, 56, 68, 71, 71, 76, 134, 141, 152, 199, 206, 223, 226, 227, 228, 508, 523, 540, 552, 555, 557]}, "(ζ, ζ, 0)": {"ζ = 0": [0, 0, 0, 65, 66, 78, 78, 79, 81, 136, 149, 149, 192, 210, 215, 225, 228, 228, 510, 510, 543, 546, 551, 575], "ζ = 1/6*": [8, 20, 33, 59, 64, 67, 76, 78, 83, 136, 147, 150, 194, 211, 216, 227, 227, 228, 508, 511, 543, 549, 551, 572], "ζ = 1/4*": [12, 28, 45, 55, 56, 68, 72, 75, 82, 136, 145, 150, 195, 210, 218, 225, 228, 228, 507, 514, 542, 551, 552, 569], "ζ = 1/3*": [16, 35, 43, 52, 60, 67, 68, 73, 79, 135, 143, 151, 196, 209, 220, 224, 228, 229, 507, 517, 541, 551, 553, 564], "ζ = 1/2": [19, 32, 42, 56, 56, 68, 71, 71, 76, 134, 141, 152, 199, 206, 223, 226, 227, 228, 508, 523, 540, 552, 555, 557]}, "(0, 0, ζ)": {"ζ = 0": [0, 0, 0, 65, 65, 78, 78, 81, 82, 136, 149, 149, 192, 192, 215, 228, 228, 245, 510, 510, 543, 543, 551, 578], "ζ = 3/8*": [14, 14, 35, 64, 64, 71, 77, 77, 80, 137, 149, 149, 193, 193, 214, 228, 228, 243, 508, 508, 546, 546, 551, 574], "ζ = 3/4": [23, 23, 35, 62, 62, 64, 73, 73, 77, 139, 148, 148, 198, 198, 214, 228, 228, 237, 508, 508, 549, 549, 551, 566], "ζ = 9/8*": [27, 33, 33, 57, 57, 66, 70, 70, 75, 139, 145, 145, 205, 205, 221, 226, 226, 229, 514, 514, 549, 549, 552, 558], "ζ = 3/2": [42, 42, 43, 53, 53, 58, 70, 70, 75, 139, 144, 144, 209, 209, 223, 223, 225, 228, 517, 517, 548, 548, 552, 554]}}, "density_of_states": {"bin_width_cm-1": 40, "percent_of_modes": [9, 27, 2, 12, 3, 21, 0, 0, 0, 0, 0, 0, 8, 14, 3]}, "mean_frequency_cm-1": 228, "mean_frequency_by_element_cm-1": {"Cs": 58, "Bi": 148, "F": 270}, "debye_temperature_of_the_mean_frequency_K": 437, "widest_gap_cm-1": 261, "branch_groups": [{"branches": 9, "range_cm-1": [0, 86], "kinetic_energy_percent": {"F": 45, "Cs": 33, "Bi": 22}}, {"branches": 3, "range_cm-1": [134, 155], "kinetic_energy_percent": {"F": 99}}, {"branches": 6, "range_cm-1": [192, 245], "kinetic_energy_percent": {"F": 91}}, {"branches": 2, "range_cm-1": [506, 523], "kinetic_energy_percent": {"F": 100}}, {"branches": 4, "range_cm-1": [540, 578], "kinetic_energy_percent": {"F": 89, "Bi": 11}}], "zero_point_energy_meV_per_atom": 42.4, "vibrational_free_energy_meV_per_atom": {"50 K": 41, "100 K": 35, "200 K": 13, "298 K": -18, "600 K": -154, "1000 K": -392}, "vibrational_entropy_J_per_K_mol_atoms": {"50 K": 7.0, "100 K": 14.9, "200 K": 26.5, "298 K": 34.7, "600 K": 50.8, "1000 K": 63.2}, "isochoric_heat_capacity_J_per_K_mol_atoms": {"50 K": 8.9, "100 K": 14.1, "200 K": 19.2, "298 K": 21.6, "600 K": 24.0, "1000 K": 24.6}, "isochoric_specific_heat_at_298_K_J_per_g_K": 0.38, "mean_on_site_force_constant_N_per_m": {"Cs": 29, "Bi": 669, "F": 121}, "rms_displacement_along_one_axis_at_298_K_Å": {"Cs": 0.176, "Bi": 0.157, "F": 0.211}, "rms_displacement_along_one_axis_at_0_K_Å": {"Cs": 0.051, "Bi": 0.04, "F": 0.08}, "rms_displacement_by_axis_at_298_K_Å": {"Cs": {"c": 0.197, "perpendicular to c": 0.164}, "Bi": {"c": 0.186, "perpendicular to c": 0.14}, "F": {"c": 0.239, "perpendicular to c": 0.195}}}, "ground_state": {"method": "r²SCAN", "program": "dft", "energy_above_hull_meV_per_atom": 0, "magnetic_order": "none"}, "notes_on_the_results": {"notes": ["The zone's boundary is listed only where a wave doubles the cell. The softest mode there has 46% of its kinetic energy on Bi, 30% on Cs and 23% on F, and moves the atoms mostly along c."]}, "run_times": {"this_property": ["r²SCAN single point, 11 runs (8 atoms, 128 k-points): 12 to 21 s each on 4 vCPUs (AMD EPYC), summing to 3.0 min.", "r²SCAN single point, 48 runs: from 9 s (16 atoms, 64 k-points) to 33 s (32 atoms, 32 k-points) on 16 vCPUs (AMD EPYC), summing to 12 min.", "r²SCAN DFPT permittivity and Born charges with their ground state (8 atoms, 81 k-points, further k-points of its own for the field's response): 9 s on 16 vCPUs (AMD EPYC).", "phonopy, phonon spectrum and thermal properties from given force constants (8 atoms): 2 s on 4 vCPUs (AMD EPYC).", "phonopy, phonon density of states from given force constants (8 atoms): 2 s on 4 vCPUs (AMD EPYC).", "phonopy, phonon dispersion from given force constants (8 atoms): 2 s on 4 vCPUs (AMD EPYC).", "Together these used 3.5 vCPU-hours."]}}